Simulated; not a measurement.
{"formula": "EuB2O4Cl", "space_group": "P-1", "property": "relaxed structure and formation energy", "method": {"name": "r²SCAN", "program": "dft", "known_error": "On oxides and halides in our tests, it missed measured formation enthalpies by 0.07 eV per atom and volumes by 1% on average. Its competing phases and elements may have used any of our builds. Put on one zero, their energies agreed within 0.13 meV per atom in nine of ten, but about one magnetic run in fifty ended in another state."}, "notes": ["The hull is built from a list of measured and predicted phases of these elements, in the same method. Most of those were relaxed by a learned potential and then loosely by DFT, which in a few left the potential's cell as it was.", "A label such as B1 counts that element's sites, in the structure's order.", "Our list of phases has no other structure of this formula, so none was compared.", "r²SCAN puts Eu's filled 4f levels too high, which narrows the gap of a compound of divalent Eu or closes it, and its volume can be 5% too small. It also binds trivalent Eu too weakly, by about 0.6 eV for each Eu atom beyond its usual error, in our test against measurement.", "Beside the open 4f shell of trivalent Ce, Eu or Yb, the gap in r²SCAN usually opens at the 4f levels, and was 4 to 8 times too narrow in our tests on five oxides.", "r²SCAN can choose the wrong magnetic order, or give one to a crystal that really has none."], "caution": "Some of these results are doubtful; see the notes after them.", "structure": {"cell": {"a": 4.211, "b": 6.448, "c": 8.086, "alpha": 82.48, "beta": 86.64, "gamma": 72.36}, "sites": [["Eu", "2i", 0.1688, 0.0436, 0.2142], ["B", "2i", 0.1862, 0.346, 0.8513], ["B", "2i", 0.4121, 0.4395, 0.1966], ["O", "2i", 0.0752, 0.464, 0.1789], ["O", "2i", 0.1676, 0.1511, 0.9229], ["O", "2i", 0.3916, 0.7651, 0.7904], ["O", "2i", 0.5034, 0.367, 0.8138], ["Cl", "2i", 0.1257, 0.2019, 0.5393]], "relaxed_in": "r²SCAN", "before_relaxation": {"source": "a guess, made by putting other elements into another crystal's structure, and relaxing or resizing it with learned potentials", "space_group": "P-1", "cell": {"a": 4.187, "b": 6.459, "c": 8.062, "alpha": 82.42, "beta": 88.66, "gamma": 72.79}, "sites": [["Eu", "2i", 0.1859, 0.0412, 0.2161], ["B", "2i", 0.1781, 0.3454, 0.852], ["B", "2i", 0.4213, 0.439, 0.1962], ["O", "2i", 0.0827, 0.4631, 0.1766], ["O", "2i", 0.1596, 0.1494, 0.9227], ["O", "2i", 0.3814, 0.7651, 0.7872], ["O", "2i", 0.4944, 0.3673, 0.816], ["Cl", "2i", 0.1348, 0.2039, 0.5411]]}}, "values": {"formation_energy_eV_per_atom": -2.69, "energy_above_hull_meV_per_atom": 33, "cohesive_energy_eV_per_atom": 6.09, "band_gap_eV": 0.19, "gap_is_direct": true, "least_direct_gap_eV": 0.19, "density_g_per_cm3": 4.37, "volume_Å3_per_atom": 12.96, "magnetic_order": "ferromagnetic", "kind_of_order_is_decided_in_this_method": true, "net_moment_μB_per_formula_unit": 6.0, "dimensions_of_bonding": 3, "is_polar": false, "nearest_neighbours_Å": {"B–O": 1.32, "Eu–O": 2.31, "Eu–Cl": 2.84}, "neighbours": {"Eu": "7 O at 2.31 to 2.91 Å and 3 Cl (1 at 2.84, 1 at 2.92 and 1 at 3.51 Å)", "B1 and B2": "3 O at 1.32 to 1.39 Å", "O1 and O4": "2 B at 1.38 to 1.39 Å (126 to 129° apart) and 1 Eu at 2.60 to 2.62 Å", "O2": "1 B at 1.34 Å and 3 Eu (1 at 2.37, 1 at 2.54 and 1 at 2.91 Å)", "O3": "1 B at 1.32 Å and 2 Eu at 2.31 and 2.51 Å", "Cl": "3 Eu (1 at 2.84, 1 at 2.92 and 1 at 3.51 Å, the nearest two 112° apart)"}, "shortest_distances_of_other_pairs_Å": {"Eu–B": 3.01, "Eu–Eu": 3.99}, "lowest_mixture_of_other_formulas": [{"formula": "Eu3B8O16", "space_group": "P-1", "share_of_atoms": 0.482, "formation_energy_eV_per_atom": -2.88, "structure_is_by_analogy": true}, {"formula": "EuB5O9", "space_group": "P2_1/c", "share_of_atoms": 0.321, "formation_energy_eV_per_atom": -2.725, "structure_is_by_analogy": true}, {"formula": "Eu2Cl5", "space_group": "C2/c", "share_of_atoms": 0.175, "formation_energy_eV_per_atom": -2.617, "structure_is_by_analogy": true}, {"formula": "O2", "space_group": "C2/m", "share_of_atoms": 0.021, "formation_energy_eV_per_atom": -0.028, "structure_is_from": "the Materials Project"}], "energy_above_that_mixture_meV_per_atom": 33}, "notes_on_the_results": {"notes": ["DFT reaches this structure both by itself and after a learned potential has taken the relaxation's first steps. No distortion of lower symmetry was looked for, except any that an order of spins or orbitals brings, so the crystal may be unstable against one.", "Through its 7 O and 3 Cl, Eu shares faces with 2 Eu, edges with 4 Eu and 2 B, and corners with 5 B. Through its 3 O, B1 shares an edge with 1 Eu, and corners with 3 Eu and 2 B (B–O–B 126 to 129°). Through its 3 O, B2 shares an edge with 1 Eu, and corners with 2 Eu and 2 B (B–O–B 126 to 129°).", "The formation energy is relative to distorted bcc Eu (antiferromagnetic in r²SCAN), α-rhombohedral B, O₂ molecules and Cl₂ molecules.", "The relaxed crystal is itself among the listed phases, one built by analogy with a form of PrB₂O₄Cl.", "Its Eu has a moment of about 6 μB, which marks it as trivalent, or nearly so. The real trivalent ion has no moment in its ground state, since its orbital moment, which is left out here, cancels its spin. r²SCAN also puts its one empty majority-spin 4f level at or just above the Fermi level, which closes any real gap or makes it far too narrow.", "The band gap is direct, at Γ. Both edges of the gap belong to the majority spin."]}, "run_times": {"relaxation_and_ground_state": ["The learned potential PET-OMat, first guess at the structure, which DFT may not use (16 atoms): 13 s on 4 vCPUs (Intel Xeon).", "r²SCAN single point, 51 runs (spin-polarised): from 5 s (16 atoms, 48 k-points) to 2.8 min (32 atoms, 252 k-points) on 16 vCPUs, summing to 25 min.", "r²SCAN relaxation, 6 runs (spin-polarised): from 31 s (16 atoms, 96 k-points, 5 steps) to 12 min (32 atoms, 252 k-points, 10 steps) on 16 vCPUs, summing to 19 min.", "r²SCAN single point with band energies, 2 runs (16 atoms, 504 k-points, spin-polarised): 27 s (bands at 53 k-points) and 63 s (bands at 358 k-points) on 16 vCPUs.", "Together these used 12 vCPU-hours."]}}